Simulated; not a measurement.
{"formula": "ScHf5", "space_group": "P-62m", "property": "electric field gradients and quadrupole couplings", "method": {"name": "r²SCAN", "program": "dft", "known_error": "In our tests on 74 crystals, 83 quadrupole couplings of various elements lay typically 10% from the measured ones, and within 25% four times in five, though small ones can be far off."}, "notes": ["The gradients are for atoms at rest. Vzz is the tensor's principal value of largest size. A coupling is the size of eQVzz/h, for the isotope's tabulated quadrupole moment Q (Stone, IAEA, INDC(NDS)-0833, 2021). A site's number counts its element's sites in the structure's order.", "Spin–orbit coupling is left out, which can move the gradients at and beside Hf. In our tests it moved some heavy elements' by next to nothing, and Bi's in Bi₂Se₃ by over half."], "caution": "Some of these results are doubtful; see the notes after them.", "structure": {"cell": {"a": 5.568, "c": 5.035}, "sites": [["Sc", "1a", 0, 0, 0], ["Hf", "2c", "1/3", "2/3", 0], ["Hf", "3g", 0.339, 0, 0.5]], "relaxed_in": "r²SCAN", "starting_structure": "a calculated one from the Materials Project"}, "values": {"sites": {"Sc": {"Vzz_1e21_V_per_m2": 2.37, "asymmetry": 0.0, "Vzz_axis": "along c", "isotope": "45Sc", "quadrupole_coupling_size_MHz": 12.6, "highest_NQR_line_MHz": 2.7}, "Hf1": {"Vzz_1e21_V_per_m2": 6.36, "asymmetry": 0.0, "isotope": "177Hf", "quadrupole_coupling_size_MHz": 519, "highest_NQR_line_MHz": 111}, "Hf2": {"Vzz_1e21_V_per_m2": 14.2, "asymmetry": 0.07, "isotope": "177Hf", "quadrupole_coupling_size_MHz": 1155, "highest_NQR_line_MHz": 247}}}, "ground_state": {"method": "r²SCAN", "program": "dft", "energy_above_hull_meV_per_atom": 0, "magnetic_order": "none"}, "notes_on_the_results": {"notes": ["At Hf1 and Hf2, a coarser mesh of k-points may change the gradient by up to a quarter, or by 0.04 × 10²¹ V/m² where it is small."]}, "run_times": {"this_property": ["r²SCAN single point with electric field gradients (6 atoms, 3,600 k-points): 24 s on 16 vCPUs (AMD EPYC).", "r²SCAN single point with electric field gradients (6 atoms, 1,872 k-points): 48 s on 4 vCPUs (AMD EPYC).", "Together these used 9.6 vCPU-minutes."]}}